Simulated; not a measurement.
{"formula": "Ba2Pd6SnGe", "space_group": "C2/m", "property": "Bader charges", "method": {"name": "r²SCAN, with Bader's analysis of the density", "program": "our DFT code", "known_error": "In our tests on over 100 crystals, our DFT code's and VASP's mean charges of an element differed by 0.01 e in the median, and by about 0.3 e at most, in perchlorates, where our DFT code's match a calculation with all the electrons."}, "notes": ["Sites are numbered by element in the order of the structure's list, and are given only where an element's atoms differ by 0.05 e or more.", "A Bader charge is not an oxidation state: in a salt it's usually smaller, and in an alloy it also counts how the atoms share the space.", "Our own script averages the atoms' charges, and gives any maximum of the density on a bond between two like atoms of a non-metal or metalloid to those atoms.", "Electrons between the atoms, as in an electride, count as an atom's unless the density has a maximum there.", "The values leave out spin–orbit coupling."], "values": {"mean_charges_e": {"Ba": 1.34, "Pd": -0.52, "Sn": 0.29, "Ge": 0.16}, "charges_of_unlike_sites_e": {"Pd1": -0.46, "Pd2": -0.55}, "mean_basin_volumes_Å3": {"Ba": 27.0, "Pd": 22.4, "Sn": 23.3, "Ge": 17.7}}, "structure": {"cell": {"a": 12.344, "b": 5.759, "c": 8.411, "beta": 129.86}, "sites": [["Ba", "4i", 0.2475, 0, 0.7953], ["Pd", "4i", 0.2529, 0, 0.379], ["Pd", "8j", 0.0308, 0.2513, 0.2907], ["Sn", "2a", 0, 0, 0], ["Ge", "2d", 0, 0.5, 0.5]], "relaxed_in": "r²SCAN", "starting_structure": "a calculated one from the Alexandria database"}, "ground_state": {"method": "r²SCAN", "program": "our DFT code", "energy_above_hull_meV_per_atom": 31, "magnetic_order": "none"}, "run_times": {"this_property": ["Our DFT code, r²SCAN single point with Bader charges (10 atoms, 384 k-points): 19 s on 16 vCPUs (AMD EPYC)."]}}